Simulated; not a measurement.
{"formula": "Sr2Ni16Al", "space_group": "R3m", "property": "magnetic ground state among collinear orders", "method": {"name": "r²SCAN", "program": "dft", "known_error": "On metals of V to Ni other than oxides and halides in our tests, it told rightly whether a magnet has a net moment or is an antiferromagnet in 82 of 96, made strong magnets' net moments 14% too large on average, and gave moments to 13 of 22 that have no magnetic order. Its competing phases and elements may have used any of our builds. Put on one zero, their energies agreed within 0.13 meV per atom in nine of ten, but about one magnetic run in fifty ended in another state."}, "notes": ["The moments are spins alone, and a site's is that within a sphere whose radius is about 0.4 of its atom's shortest bond.", "A label such as Sr1 counts that element's sites, in the structure's order.", "Moments that are too large can reverse the polarisation's sign, as they do in iron.", "In our tests r²SCAN made most magnetic metals' net moments too large, a few by over half. A weak moment can be several times too large, and even a large one may not be real."], "caution": "Some of these results are doubtful; see the notes after them.", "values": {"magnetic_order": "ferromagnetic", "kind_of_order_is_decided_in_this_method": true, "net_moment_μB_per_formula_unit": 7.91, "magnetisation_T": 0.37, "site_moments_μB": {"Sr1": -0.05, "Sr2": -0.05, "Ni1": 0.49, "Ni2": 0.54, "Ni3": 0.55, "Ni4": 0.59, "Ni5": 0.64, "Al": -0.03}, "spin_polarisation_at_fermi_level_percent": -68, "list_of_orders": [{"order": "parallel spins", "energy_meV_per_magnetic_atom": 0}, {"order": "spins opposed in none of the Ni3–Ni5 pairs at 2.37 Å and all at 2.38 Å (0.5 μB on Ni)", "energy_meV_per_magnetic_atom": 35}, {"order": "spins opposed in all of the Ni3–Ni5 pairs at 2.37 Å and none at 2.38 Å (0.2 to 0.6 μB on Ni)", "energy_meV_per_magnetic_atom": 36}, {"order": "no moments", "energy_meV_per_magnetic_atom": 47}]}, "structure": {"cell": {"a": 8.384, "c": 12.117}, "sites": [["Sr", "3a", 0, 0, 0], ["Sr", "3a", 0, 0, 0.3052], ["Ni", "3a", 0, 0, 0.5522], ["Ni", "9b", 0.1614, 0.8386, 0.8261], ["Ni", "9b", 0.1672, 0.8328, 0.4833], ["Ni", "9b", 0.1714, 0.8286, 0.1391], ["Ni", "18c", -0.0004, 0.2859, 0.649], ["Al", "3a", 0, 0, 0.7426]], "relaxed_in": "r²SCAN", "starting_structure": "a calculated one from the Alexandria database"}, "ground_state": {"method": "r²SCAN", "program": "dft", "energy_above_hull_meV_per_atom": 52}, "notes_on_the_results": {"notes": ["By their coarse meshes of k-points, the list's energies can be several meV off.", "The polarisation is averaged over about 0.1 eV, and is negative since it favours the minority spin.", "This is the lowest state found from 29 collinear starts. The list's distances and energies, per Ni, are from rougher runs with fewer k-points, on the structure relaxed from parallel spins. With the two compared states relaxed and with the full k-points, the best other state lies 33 meV per Ni higher."]}}